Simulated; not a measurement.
{"formula": "NaAc3Mn2O9", "space_group": "P-3m1", "property": "altermagnetism and spin splitting", "method": {"name": "r²SCAN+U (U = 1.7 eV on Mn)", "program": "dft", "known_error": "Its classing of a given order agreed with a second analysis for all 137 antiferromagnets in our tests, so it is as sure as the calculated order and structure."}, "notes": ["In the calculated order, spins are opposed in all of the Mn–Mn pairs at 3.95 Å and in none at 5.59 Å. The real crystal's pattern can be another.", "The values leave out spin–orbit coupling.", "The remaining notes are on the crystal's structure and ground state.", "In our tests on oxides, the gap in r²SCAN with a U missed measured ones by 0.5 eV on average, and was about as often too wide as too narrow.", "r²SCAN+U can choose the wrong magnetic order, or give one to a crystal that really has none."], "structure": {"cell": {"a": 5.587, "c": 6.879}, "sites": [["Na", "1a", 0, 0, 0], ["Mn", "2d", "1/3", "2/3", 0.3348], ["Ac", "1b", 0, 0, 0.5], ["Ac", "2d", "1/3", "2/3", 0.8377], ["O", "3f", 0.5, 0, 0.5], ["O", "6i", 0.1782, 0.8218, 0.1838]], "relaxed_in": "r²SCAN+U (U = 1.7 eV on Mn)", "starting_structure": "a calculated one from the Alexandria database"}, "values": {"is_altermagnet": false, "largest_spin_moment_within_a_sphere_μB": 2.5}, "ground_state": {"method": "r²SCAN+U", "program": "dft", "energy_above_hull_meV_per_atom": 0, "magnetic_order": "antiferromagnetic"}, "notes_on_the_results": {"notes": ["It isn't an altermagnet, since an inversion takes one spin's atoms to the other's, which makes the two spins' bands the same at every k-point. None of the orders that were searched is one."]}}